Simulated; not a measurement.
{"formula": "CsRb2PdF5", "space_group": "P4/mbm", "property": "orbital make-up of the electronic states", "method": {"name": "r²SCAN, with Löwdin's projections of the states", "program": "our DFT code", "known_error": "In our tests on 61 crystals, our DFT code and VASP agreed within 0.05 eV on a centre and 1 point on a share nine times in ten, but another choice of orbitals often changes a share by 10 to 60% of itself, and typically moves a centre by 0.1 eV, or by 0.3 for an early metal's d and 0.7 for a metal's p."}, "notes": ["Our DFT code projects the states on free atoms' orbitals, made orthogonal by Löwdin's method, and our own script averages over energy, so counts and shares are approximate.", "A shell's centre is the mean energy of the middle 80% of its filled states, over all its element's atoms, and its marks are the means around their 10% and 90% points. Its count includes its share of the bonds, so a formally empty shell has one too.", "What a shell has below the lowest energy that is counted, as in the 2s bands of N, O and F, is left out, so its count can be short.", "Energies are from the valence-band top, and states are counted down to −12 eV, or −17 for Cs 5p and Rb 4p. A shell may have gaps between its marks, so its centre is a mean and needn't be a level. Weight in a distant band can pull a mark far out, and the centre too.", "The shares of the highest filled and the lowest empty state are means over any states that are degenerate with them. Those within 0.3 eV can differ, since a flatter band nearby can outweigh that state.", "The rest of the states lies in shells that aren't named, such as most elements' outer s, or in no orbital, as between the atoms. Most metals' empty p shells aren't projected on, so their neighbours' counts and shares take in part of that weight.", "The empty d shell of Cs isn't projected on, so the other atoms' shares take in part of that weight.", "These states are calculated without spin–orbit coupling, which would split Cs 5p and Rb 4p.", "The remaining notes are on the crystal's structure and ground state.", "In our tests on compounds of Rh, Ir, Pd, Pt or Au with oxygen or a halogen, the gap in r²SCAN was typically 30 to 50% narrower than HSE06's, which may itself be too wide."], "values": {"filled_shells": {"Cs 5p": {"electrons_per_atom": 5.9, "centre_eV": -6.38, "lower_mark_eV": -6.5, "upper_mark_eV": -5.7}, "Rb 4p": {"electrons_per_atom": 6.0, "centre_eV": -8.38, "lower_mark_eV": -8.7, "upper_mark_eV": -7.8}, "Pd 4d": {"electrons_per_atom": 8.4, "centre_eV": -1.1, "lower_mark_eV": -4.8, "upper_mark_eV": 0.0}, "F 2p": {"electrons_per_atom": 5.7, "centre_eV": -2.73, "lower_mark_eV": -4.7, "upper_mark_eV": -0.5}}, "shares_within_0.3_eV_of_the_valence_band_top_percent": {"Pd 4d": 72, "F 2p": 23, "the rest": 4}, "shares_within_0.3_eV_of_the_conduction_band_bottom_percent": {"Pd 4d": 60, "F 2p": 34, "the rest": 5}, "shares_of_the_highest_filled_state_percent": {"Pd 4d": 67, "F 2p": 30, "the rest": 3}, "shares_of_the_lowest_empty_state_percent": {"Pd 4d": 60, "F 2p": 34, "the rest": 6}}, "structure": {"cell": {"a": 7.552, "c": 6.399}, "sites": [["Cs", "2a", 0, 0, 0], ["Rb", "4h", 0.1749, 0.6749, 0.5], ["Pd", "2d", 0, 0.5, 0], ["F", "2b", 0, 0, 0.5], ["F", "8k", 0.3697, 0.8697, 0.2163]], "relaxed_in": "r²SCAN", "starting_structure": "a calculated one from the Materials Project"}, "ground_state": {"method": "r²SCAN", "program": "our DFT code", "energy_above_hull_meV_per_atom": 0, "magnetic_order": "none"}, "notes_on_the_results": {"notes": ["The highest energy at which Cs 5p holds most of the states is −6.13 eV, and the next band begins 0.85 eV above that. The highest energy at which Rb 4p holds most of the states is −7.98 eV, and the next band begins 1.45 eV above that."]}, "run_times": {"this_property": ["Our DFT code, r²SCAN single point with density of states (18 atoms, 4×4×4 k-mesh, 576-point k-mesh for the density of states): 24 s on 16 vCPUs (AMD EPYC)."]}}